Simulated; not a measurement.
{"formula": "V2Ni2Ga", "space_group": "Cmmm", "property": "relaxed structure and formation energy", "method": {"name": "r²SCAN", "program": "dft", "known_error": "On magnetic metals in our tests, it missed measured formation enthalpies by 0.08 eV per atom and volumes by 2% on average. Its competing phases and elements may have used any of our builds. Put on one zero, their energies agreed within 0.13 meV per atom in nine of ten, but about one magnetic run in fifty ended in another state."}, "notes": ["A learned potential took the relaxation's first steps, and DFT finished it. No distortion of lower symmetry was looked for, except any that an order of spins or orbitals brings, so the crystal may be unstable against one.", "The hull is built from a list of measured and predicted phases of these elements, in the same method. Most of those were relaxed by a learned potential and then loosely by DFT, which in a few left the potential's cell as it was.", "In our tests the cohesive energies of 22 transition metals missed by 0.4 eV per atom on average, and a compound carries its elements' errors in proportion.", "The states at the Fermi level are averaged over about 0.1 eV.", "The formation energy is relative to bcc V, ferromagnetic fcc Ni and α-Ga.", "Our list of phases has no other structure of this formula, so none was compared."], "caution": "Some of these results are doubtful; see the notes after them.", "structure": {"cell": {"a": 4.011, "b": 12.052, "c": 2.545}, "sites": [["V", "4i", 0, 0.1174, 0], ["Ni", "4j", 0, 0.302, 0.5], ["Ga", "2c", 0.5, 0, 0.5]], "relaxed_in": "r²SCAN", "before_relaxation": {"source": "a calculated one from the Alexandria database", "space_group": "Cmmm", "cell": {"a": 4.03, "b": 12.137, "c": 2.557}, "sites": [["V", "4i", 0, 0.117, 0], ["Ni", "4j", 0, 0.3023, 0.5], ["Ga", "2c", 0.5, 0, 0.5]]}}, "values": {"formation_energy_eV_per_atom": -0.237, "energy_above_hull_meV_per_atom": 54, "cohesive_energy_eV_per_atom": 4.53, "band_gap_eV": 0.0, "states_at_fermi_level_per_eV_per_atom": 0.64, "unenhanced_sommerfeld_coefficient_mJ_per_K2_per_mol_of_atoms": 1.51, "density_g_per_cm3": 7.8, "volume_Å3_per_atom": 12.3, "magnetic_order": "antiferromagnetic", "kind_of_order_is_decided_in_this_method": true, "net_moment_μB_per_formula_unit": 0.0, "dimensions_of_bonding": 3, "is_polar": false, "nearest_neighbours_Å": {"Ni–Ni": 2.37, "Ni–Ga": 2.39, "V–V": 2.54}, "neighbours": {"V": "3 V (2 at 2.54 and 1 at 2.83 Å), 6 Ni (2 at 2.56 and 4 at 2.57 Å) and 4 Ga at 2.76 Å", "Ni": "4 Ni (2 at 2.37 and 2 at 2.54 Å), 1 Ga at 2.39 Å and 6 V (2 at 2.56 and 4 at 2.57 Å)", "Ga": "2 Ni at 2.39 Å, 2 Ga at 2.54 Å and 8 V at 2.76 Å [cuboctahedron]"}, "lowest_mixture_of_other_formulas": [{"formula": "V2NiGa", "space_group": "Immm", "share_of_atoms": 0.4, "formation_energy_eV_per_atom": -0.3, "structure_is_from": "Alexandria"}, {"formula": "VNi2", "space_group": "Immm", "share_of_atoms": 0.3, "formation_energy_eV_per_atom": -0.226, "structure_is_from": "the Materials Project"}, {"formula": "VNiGa", "space_group": "P6_3/mmc", "share_of_atoms": 0.3, "formation_energy_eV_per_atom": -0.346, "structure_is_from": "Alexandria"}], "energy_above_that_mixture_meV_per_atom": 54}, "notes_on_the_results": {"notes": ["Only some starts reach its moments, and DFT often gives such a metal moments that the real one lacks, so this one's may not be real."]}, "run_times": {"relaxation_and_ground_state": ["The learned potential PET-OMat, first guess at the structure, which DFT may not use (5 atoms): 9 s on 4 vCPUs (AMD EPYC).", "r²SCAN single point, 18 runs: from 6 s (5 atoms, 486 k-points, light settings) to 27 s (10 atoms, 280 k-points, spin-polarised, light settings) on 4 vCPUs (AMD EPYC), summing to 4.2 min.", "r²SCAN single point, 5 runs (10 atoms, spin-polarised): from 10 s (336 k-points, light settings) to 25 s (672 k-points) on 16 vCPUs (AMD EPYC), summing to 72 s.", "r²SCAN relaxation, 2 runs (5 atoms, 6 steps): 14 s (540 k-points) and 20 s (640 k-points) on 4 vCPUs (AMD EPYC).", "r²SCAN relaxation (10 atoms, 320 k-points, spin-polarised, 6 steps): 32 s on 16 vCPUs (AMD EPYC).", "r²SCAN single point with band energies (10 atoms, 672 k-points, bands at 497 k-points, spin-polarised): 59 s on 16 vCPUs (AMD EPYC).", "Together these used 63 vCPU-minutes."]}}